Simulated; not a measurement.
{"formula": "YPd4Au3", "space_group": "Pmma", "property": "band gap", "method": {"name": "HSE06, without phonons or spin–orbit coupling", "program": "dft", "known_error": "In our tests HSE06 closed several narrow gaps, of up to 0.3 eV, and an optical one of 0.75 eV. A zero can also be false where the real crystal has a lower symmetry."}, "values": {"band_gap_eV": 0.0, "band_gap_with_spin_orbit_eV": null}, "structure": {"cell": {"a": 9.305, "b": 6.015, "c": 4.89}, "sites": [["Y", "2a", 0, 0, 0], ["Pd", "4h", 0, 0.2557, 0.5], ["Pd", "4k", 0.25, 0.2614, 0.1408], ["Au", "2b", 0, 0.5, 0], ["Au", "2e", 0.25, 0, 0.6053], ["Au", "2f", 0.25, 0.5, 0.6449]], "relaxed_in": "r²SCAN", "starting_structure": "a calculated one from the Alexandria database"}, "ground_state": {"method": "r²SCAN", "program": "dft", "energy_above_hull_meV_per_atom": 24, "band_gap_eV": 0.0, "band_gap_with_spin_orbit_eV": 0.0, "magnetic_order": "none"}, "notes_on_the_results": {"notes": ["HSE06 with spin–orbit coupling wasn't run, since so plain a metal would have no gap with it either."]}, "run_times": {"this_property": ["HSE06 single point with band energies (16 atoms, 64 k-points, bands at 6 k-points): 54 s on 16 vCPUs (AMD EPYC)."]}}